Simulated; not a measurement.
{"formula": "CaIrO4", "space_group": "P2_1", "property": "vacancy", "of": {"defect": "Ca vacancy", "charge": 0}, "method": {"name": "r²SCAN supercell, relaxed in a fixed cell", "program": "dft", "known_error": "In 25 pure metals the vacancy's energy was 0.3 eV from the measured one on average and up to 1.1 eV off; no alloy or metallic compound was checked, and of magnetic compounds only two oxides, whose O vacancies were 0.3 and 0.9 eV too high."}, "notes": ["It is in an antiferromagnetic supercell of 96 atoms that repeats every 10.6 Å.", "In the compound the chemical potential of Ca is at most its element's, and wherever it is lower, the vacancy costs less by as much.", "The values leave out spin–orbit coupling.", "The remaining notes are on the crystal's structure and ground state.", "Without a U, r²SCAN can turn an insulating oxide or halide with moments into a metal.", "The magnetic orders were compared without spin–orbit coupling, which is strong on Ir, and can change which is lowest.", "r²SCAN can give a metal moments that are too large, or that the real one lacks, and can choose the wrong order."], "caution": "The crystal's structure or ground state is in some doubt; see the notes after the results.", "values": {"formation_energy_with_its_atom_put_in_its_element_eV": 8.44, "the_same_with_no_atom_moved_eV": 9.18, "element_as": "fcc Ca (space group Fm-3m)", "change_of_net_moment_muB": 0.1}, "structure": {"cell": {"a": 5.324, "b": 4.898, "c": 5.753, "beta": 101.96}, "sites": [["Ca", "2a", 0.2466, 0, 0.0677], ["Ir", "2a", 0.2475, 0.5602, 0.5005], ["O", "2a", 0.0219, 0.87, 0.382], ["O", "2a", 0.1437, 0.4235, 0.191], ["O", "2a", 0.3536, 0.7079, 0.8014], ["O", "2a", 0.4805, 0.2564, 0.616]], "relaxed_in": "r²SCAN", "starting_structure": "a calculated one from the Alexandria database"}, "ground_state": {"method": "r²SCAN", "program": "dft", "energy_above_hull_meV_per_atom": 55, "magnetic_order": "antiferromagnetic"}, "notes_on_the_results": {"notes": ["Relaxing moves the nearest atoms: 6 O by between 0.06 Å inwards and 0.12 Å outwards. The distances that shorten by 0.4 Å or more, to under 3.6 Å, are 1 Ca–O from 3.35 to 2.36 Å, 1 Ca–Ir from 4.26 to 3.30 Å, 1 Ca–O from 3.24 to 2.52 Å, 1 Ca–O from 3.88 to 2.94 Å, 1 Ca–O from 3.86 to 3.30 Å and 1 Ca–O from 3.93 to 3.52 Å. One further Ca atom moves by 1.1 Å.", "One Ca lies 7.2 Å away, about as far as the supercell reaches, yet its bond to one O, which is 5.8 Å from the defect, goes from 2.40 to 2.52 Å. So the distortion may be that of the defect and its copies together, and a lone one's may differ. A learned potential (PET-OMat) gave DFT its first guess. It also pushed the atoms around this vacancy to look for other minima, and the lowest that it reached in that way led DFT to a higher form. From the undistorted crystal, DFT reached the same energy. Also relaxed: the same site from a pushed guess, 0.32 eV higher (its largest move is Ca's 1.06 Å and its shortest new contact is O–O at 1.43 Å). That comparison is only on the relaxation's coarser k-points.", "The remaining notes are on the crystal's structure and ground state.", "The crystal's relaxation began in space group P2_1/c with 12 atoms in the primitive cell, and didn't keep that symmetry.", "The pattern of the opposed spins is in doubt, since the order that was lowest in rougher runs seems to lack a change of structure by which the ground state gained.", "Spin–orbit coupling takes the ground state's density of states at the Fermi level from 0.14 to 0.09 per eV per atom."]}, "run_times": {"this_property": ["The learned potential PET-OMat, relaxations of a supercell with a vacancy (95 atoms, 1 defect position): 3.0 min on 16 vCPUs (AMD EPYC).", "r²SCAN relaxation in a fixed cell, 4 runs (16 k-points, spin-polarised): from 3.6 min (95 atoms, 6 steps) to 7.3 min (96 atoms, 8 steps) on 16 vCPUs (Intel Xeon), summing to 23 min.", "r²SCAN single point (24 atoms, 480 k-points, spin-polarised): 8 s on one H100 GPU.", "r²SCAN single point (24 atoms, 64 k-points, spin-polarised): 63 s on 4 vCPUs (Intel Xeon Platinum 8488C).", "r²SCAN single point (95 atoms, 16 k-points, spin-polarised): 2.6 min on 16 vCPUs (Intel Xeon).", "r²SCAN single point (95 atoms, 120 k-points, spin-polarised): 8.2 min on 32 vCPUs (Intel Xeon).", "Together these used 12 vCPU-hours and 8 s of an H100.", "Its runs, timed or not, include those on the perfect crystal, but not any shared ones behind its element's energy."]}}